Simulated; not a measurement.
{"formula": "Ti6RuZn5", "space_group": "Cmmm", "property": "orbital make-up of the electronic states", "method": {"name": "r²SCAN, with Löwdin's projections of the states", "program": "our DFT code", "known_error": "In our tests on 61 crystals, our DFT code and VASP agreed within 0.05 eV on a centre and 1 point on a share nine times in ten, but another choice of orbitals often changes a share by 10 to 60% of itself, and typically moves a centre by 0.1 eV, or by 0.3 for an early metal's d and 0.7 for a metal's p."}, "notes": ["Our DFT code projects the states on free atoms' orbitals, made orthogonal by Löwdin's method, and our own script averages over energy, so counts and shares are approximate.", "A shell's centre is the mean energy of the middle 80% of its filled states, over all its element's atoms, and its marks are the means around their 10% and 90% points. Its count includes its share of the bonds, so a formally empty shell has one too.", "In our tests against measurement (in arXiv:1505.05245 and arXiv:2007.11150), r²SCAN put the d states of Zn and Cd 1.6 to 3.2 eV too high.", "Energies are from the Fermi level, and states are counted down to −12 eV, or −17 for Ti 3d and Zn 3d. A shell may have gaps between its marks, so its centre is a mean and needn't be a level. Weight in a distant band can pull a mark far out, and the centre too.", "Densities of states are of both spins, and are converged to about 5%, except beside narrow peaks and in dips. Those at the Fermi level are averaged over about 0.1 eV, so beside a steep edge they take in its tail.", "The rest of the states lies in shells that aren't named, such as most elements' outer s, or in no orbital, as between the atoms. Most metals' empty p shells aren't projected on, so their neighbours' counts and shares take in part of that weight."], "structure": {"cell": {"a": 4.402, "b": 13.168, "c": 6.238}, "sites": [["Ti", "4k", 0, 0, 0.2487], ["Ti", "8n", 0, 0.3363, 0.246], ["Ru", "2b", 0.5, 0, 0], ["Zn", "2c", 0.5, 0, 0.5], ["Zn", "4i", 0, 0.1659, 0], ["Zn", "4j", 0, 0.1704, 0.5]], "relaxed_in": "r²SCAN", "starting_structure": "a calculated one from the Alexandria database"}, "values": {"filled_shells": {"Ti 3d": {"electrons_per_atom": 3.1, "centre_eV": -1.67, "lower_mark_eV": -4.6, "upper_mark_eV": -0.4}, "Ru 4d": {"electrons_per_atom": 7.4, "centre_eV": -3.01, "lower_mark_eV": -4.1, "upper_mark_eV": -2.0}, "Zn 3d": {"electrons_per_atom": 9.9, "centre_eV": -7.43, "lower_mark_eV": -7.6, "upper_mark_eV": -7.2}}, "states_at_the_fermi_level_per_eV_per_atom": 0.21, "mean_states_per_eV_per_atom_in_ranges_from_the_fermi_level": {"−1.5 to 0 eV": 0.74, "−0.3 to 0 eV": 0.38, "0 to 0.3 eV": 0.45, "0 to 1.5 eV": 1.18}, "shares_at_the_fermi_level_percent": {"Ti 3d": 88, "Ru 4d": 3, "Zn 3d": 1, "the rest": 9}, "states_at_the_fermi_level_per_eV_per_atom_of_its_element": {"Ti 3d": 0.37, "Ru 4d": 0.075, "Zn 3d": 0.005}}, "ground_state": {"method": "r²SCAN", "program": "our DFT code", "energy_above_hull_meV_per_atom": 42, "magnetic_order": "none"}, "notes_on_the_results": {"notes": ["Within 1.5 eV of the Fermi level the density of states, per eV and atom and averaged over about 0.1 eV, is highest (1.77) at +1.20 eV. Within 1.5 eV of the Fermi level it is lowest (0.20) at −0.05 eV."]}, "run_times": {"this_property": ["Our DFT code, r²SCAN single point with density of states (12 atoms, 486 k-points, 2,816-point k-mesh for the density of states): 48 s on 16 vCPUs (AMD EPYC)."]}}